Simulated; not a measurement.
{"formula": "Y2Ag3Sn", "space_group": "Fmmm", "property": "electric field gradients and quadrupole couplings", "method": {"name": "r²SCAN", "program": "dft", "known_error": "In our tests on 74 crystals, 83 quadrupole couplings of various elements lay typically 10% from the measured ones, and within 25% four times in five, though small ones can be far off."}, "notes": ["The gradients are for atoms at rest. Vzz is the tensor's principal value of largest size. A site's number counts its element's sites in the structure's order.", "Spin–orbit coupling is left out, which can move the gradients at and beside Sn. In our tests it moved some heavy elements' by next to nothing, and Bi's in Bi₂Se₃ by over half."], "caution": "Some of these results are doubtful; see the notes after them.", "values": {"sites": {"Y1": {"Vzz_1e21_V_per_m2": -1.95, "asymmetry": 0.44}, "Y2": {"Vzz_1e21_V_per_m2": 1.77, "asymmetry": 0.06}, "Ag1": {"Vzz_1e21_V_per_m2": 9.39, "asymmetry": 0.28, "Vzz_axis": "along a"}, "Ag2": {"Vzz_1e21_V_per_m2": 14.4, "asymmetry": 0.15, "Vzz_axis": "along a"}, "Sn": {"Vzz_1e21_V_per_m2": 8.07, "asymmetry": 0.22}}}, "structure": {"cell": {"a": 7.058, "b": 9.466, "c": 16.454}, "sites": [["Y", "8f", 0.25, 0.25, 0.25], ["Y", "8g", 0.2407, 0, 0], ["Ag", "8i", 0, 0, 0.1667], ["Ag", "16m", 0, 0.248, 0.0825], ["Sn", "8i", 0, 0, 0.3353]], "relaxed_in": "r²SCAN", "starting_structure": "a calculated one from the Alexandria database"}, "ground_state": {"method": "r²SCAN", "program": "dft", "energy_above_hull_meV_per_atom": 76, "magnetic_order": "none"}, "notes_on_the_results": {"notes": ["By Löwdin's projections, Ag1's d orbitals hold 9.77 electrons, and dxy + dx²−y² − (dxz + dyz)/2 − dz² is −0.04, with z along the axis of Vzz; Ag2's d orbitals hold 9.78 electrons, and dxy + dx²−y² − (dxz + dyz)/2 − dz² is −0.03, with z along the axis of Vzz. These counts move charge from anions to cations, so they compare only between sites with like neighbours, and to about 0.03 electron. A positive imbalance makes Vzz more positive, but uneven p orbitals, which aren't counted, often outweigh it.", "At Y1, Y2 and Sn, a coarser mesh of k-points may change the gradient by up to a quarter, or by 0.04 × 10²¹ V/m² where it is small."]}, "run_times": {"this_property": ["r²SCAN single point with electric field gradients, 2 runs (12 atoms): 17 s (320 k-points) and 34 s (720 k-points) on 16 vCPUs (Intel Xeon).", "r²SCAN single point (12 atoms, 320 k-points): 24 s on 16 vCPUs (Intel Xeon).", "Together these used 20 vCPU-minutes."]}}